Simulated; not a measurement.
{"formula": "CdSe", "space_group": "P6_3mc", "property": "a dopant's or impurity's charge states, levels and formation energy", "of": {"defect": "Rh on Cd's site"}, "series": ["Guests on Cd's site in CdSe (P6_3mc)", "Rh on Cd's site in different crystals"], "results": {"r²SCAN+rVV10": {"method": {"name": "r²SCAN+rVV10 supercell at one k-point, searched from several starting structures in PBEsol, corrected for its size, and set against HSE06's band edges, with the energies of the states that are stable or nearly so from a larger supercell of 96 atoms at four k-points", "program": "VASP 6.6.1 for the supercells and the alignment of the band edges, and our DFT code for the host's permittivities, gap in HSE06 and competing phases, with our own scripts for the search, the relaxations and the size correction", "known_error": "As it's run here, against 33 measured levels of 4d and 5d metals on a site (21 in Si or Ge), this method was 0.18 eV off on average, or 14% of the gap (35% at worst), and mostly too high, where guessing mid-gap is 26% off. Any that it didn't find in the gap (5) count as at its edge. That passed our mark. The tests of the method as it's run here weren't blind: the calculation, and our rules for which values count, were refined after results on those cases had been seen, though nothing was fitted to them. Formation energies were checked only for 8 interstitial 3d metals in Si, and were 0.43 eV (16%) from measured ones on average, and mostly too low.", "formation_energies": "They are VASP's, all raised by 0.04 eV, which is our DFT code's difference from it on single points at a charge of 0, each with its own elements. That is because VASP's PAW files here are lighter."}, "values": {"host_band_gap_in_HSE06_eV": 1.58, "stable_charges": [2, 1, 0], "transition_levels": [{"charges": "+2/+1", "above_valence_band_eV": 0.06, "below_conduction_band_eV": 1.52}, {"charges": "+1/0", "above_valence_band_eV": 0.45, "below_conduction_band_eV": 1.14}], "formation_energy_with_fermi_level_at_valence_band_top_eV": {"+2": 1.31, "+1": 1.38, "0": 1.82, "-1": 3.65}, "formation_energy_with_fermi_level_in_mid_gap_eV": 1.82, "growth_for_these_energies": {"favours_the_defect": "most", "chemical_potentials_from_elements_at_0_K_eV": {"Rh": 0.0, "Cd": -0.58}, "in_equilibrium_with": ["elemental Rh", "solid Rh₂Se₃ from the Materials Project"]}, "unpaired_electrons": {"+2": 1, "+1": 2, "0": 3}, "capture_of_a_carrier": {"check_of_the_relaxation_energy": {"method": "r²SCAN+rVV10 in VASP, on its own structures, corrected for each cell's size", "in_the_first_supercell_at_one_k_point_eV": 0.26, "in_96_atoms_with_four_k_points_eV": 0.27}, "charge_before": 1, "captures": "electron", "zero_phonon_line_eV": 1.14, "relaxation_energy_eV": 0.26, "mean_phonon_energy_meV": 21, "huang_rhys_factor": 12.5, "classical_barrier_to_nonradiative_capture_eV": 0.75, "emission_peak_if_radiative_eV": 0.88, "emission_width_at_300_K_eV": 0.28}}, "bader_charges": {"method": "Bader's partition of r²SCAN+rVV10's density in our DFT code, on VASP's structures and spins, in units of e. They are usually much smaller than formal charges.", "by_the_cell's_charge": {"+2": {"guest": 0.41, "atom_that_it_replaces": 0.82, "nearest_neighbours": [{"element": "Se", "count": 4, "mean_charge": -0.54, "in_the_perfect_crystal": -0.82}]}, "+1": {"guest": 0.43, "atom_that_it_replaces": 0.82, "nearest_neighbours": [{"element": "Se", "count": 4, "mean_charge": -0.63, "in_the_perfect_crystal": -0.82}]}, "0": {"guest": 0.45, "atom_that_it_replaces": 0.82, "nearest_neighbours": [{"element": "Se", "count": 4, "mean_charge": -0.72, "in_the_perfect_crystal": -0.82}]}}}, "second_code": {"method": "Our DFT code repeated the stable states in r²SCAN+rVV10 as single points on VASP's structures and spins, with its own PAW files and its own energies of the elements. It then searched each for a lower electronic state, with the spin free and the atoms held. The structures, the band edges, any change in a larger supercell and any hydrogen-like estimate are taken from the first calculation, so those aren't checked.", "levels_above_valence_band": {"(+2/+1)": {"VASP_eV": 0.06, "dft_eV": 0.07, "difference_as_percent_of_the_gap": 0.1}, "(+1/0)": {"VASP_eV": 0.45, "dft_eV": 0.43, "difference_as_percent_of_the_gap": -0.9}}, "formation_energy_from_the_elements_in_mid_gap": {"VASP_eV": 2.37, "dft_eV": 2.41, "difference_as_percent": 1.7}, "search_by_charge": {"+2": "It found no state more than 0.05 eV lower.", "+1": "It found no state more than 0.05 eV lower.", "0": "It found no state more than 0.05 eV lower."}}}, "HSE06": {"method": {"name": "HSE06 supercell at one k-point, with the atoms relaxed from where r²SCAN+rVV10 left them after a search in PBEsol, and corrected for its size, with r²SCAN+rVV10's changes of energy in a larger supercell of 96 atoms at four k-points", "program": "Our DFT code, after the semilocal runs in VASP 6.6.1, with our own scripts for the search, the relaxations and the size correction", "known_error": "As it's run here, against 33 measured levels of 4d and 5d metals on a site (21 in Si or Ge), this method was 0.12 eV off on average, or 10% of the gap (32% at worst), and mostly too high, where guessing mid-gap is 26% off. Any that it didn't find in the gap (6) count as at its edge. That passed our mark. The tests of the method as it's run here weren't blind: the calculation, and our rules for which values count, were refined after results on those cases had been seen, though nothing was fitted to them."}, "values": {"host_band_gap_eV": 1.58, "stable_charges": [1, 0], "transition_levels": [{"charges": "+1/0", "above_valence_band_eV": 0.22, "below_conduction_band_eV": 1.37}]}}, "DD-RSH-CAM": {"method": {"name": "DD-RSH-CAM supercell at one k-point, with the atoms relaxed from where r²SCAN+rVV10 left them after a search in PBEsol, and corrected for its size, with r²SCAN+rVV10's changes of energy in a larger supercell of 96 atoms at four k-points", "program": "Our DFT code, after the semilocal runs in VASP 6.6.1, with our own scripts for the search, the relaxations and the size correction", "known_error": "As it's run here, against 31 measured levels of 4d and 5d metals on a site (21 in Si or Ge), this method was 0.17 eV off on average, or 13% of the gap (32% at worst), and mostly too high, where guessing mid-gap is 25% off. Any that it didn't find in the gap (6) count as at its edge. That passed our mark. It gave no value for 2 more. The tests of the method as it's run here weren't blind: the calculation, and our rules for which values count, were refined after results on those cases had been seen, though nothing was fitted to them."}, "values": {"host_band_gap_eV": 2.1, "stable_charges": [1, 0], "transition_levels": [{"charges": "+1/0", "above_valence_band_eV": 0.13, "below_conduction_band_eV": 1.97}]}}}, "formation_energy_from_the_elements_in_mid_gap": {"about": "The guest comes from its element at 0 K, and any atom that it replaces returns to its own, so no compound limits their chemical potentials. The Fermi level is in the middle of HSE06's gap, and each method has its own lowest charge there. The elements have r²SCAN's structures and magnetic orders in each method, but for weak moments and moves worth under 0.05 eV, and any change that r²SCAN found in a larger supercell is added in each. Unless it's noted otherwise, the r²SCAN and rev-vdW-DF2 values are VASP's, shifted by our DFT code's difference from it on single points in r²SCAN. The HSE06 value comes from the same code and supercells as its levels, with no dispersion forces. The rev-vdW-DF2 value comes from single points in VASP on r²SCAN's structures and spins, at each charge within 0.5 eV of the lowest in r²SCAN. HSE06's and rev-vdW-DF2's formation energies haven't been checked against measurements. HSE06's value rests on elemental Rh, and a hybrid is poorly suited to a metal with partly filled d bands.", "r²SCAN+rVV10": {"program": "VASP, shifted towards our DFT code", "charge": 0, "energy_eV": 2.41}, "HSE06": {"program": "our DFT code", "charge": 0, "energy_eV": 1.77, "by_charge_with_fermi_level_at_valence_band_top_eV": {"+1": 1.55, "0": 1.77}}, "rev-vdW-DF2": {"program": "VASP, shifted towards our DFT code", "charge": 0, "energy_eV": 2.52}, "agreement": {"on_the_sign": "they agree", "spread_eV": 0.75, "spread_as_percent_of_the_mean_size": 34}}, "explaining_quantities": {"about": "These are for the first supercell, and the charges that came out stable, except those whose energy is only an estimate. Each functional relaxes from the last one's structure, and stops once it's predicted to gain under 8 meV more (16 in r²SCAN, after its first step), so distances may be a few hundredths of an Å off its own minimum, or still the last one's. One k-point can split bonds that should be equal, by as much as 6% for a soft centre in a narrow gap, and so a splitting of that size doesn't show a real distortion. A guest's move off its site may be false too. Orbitals are Kohn–Sham ones at the supercell's one k-point, which misses the band edges, and count from that functional's own valence-band top with no correction for the cell's charge, so they aren't transition levels. The nearest atoms needn't all be bonded.", "host_band_edges_on_r²SCAN+rVV10's_structure_with_the_mean_potentials_aligned": {"r²SCAN+rVV10": {"valence_band_top_eV": 0.0, "conduction_band_bottom_eV": 1.07}, "HSE06": {"valence_band_top_eV": -0.29, "conduction_band_bottom_eV": 1.3}}, "host_static_permittivity_in_r²SCAN_principal_values": [9.4, 9.4, 9.9], "r²SCAN+rVV10": {"moments_and_shares": "within VASP's atomic spheres", "nearest_atoms_of_the_replaced_atom_Å": {"Se": [2.64, 2.64, 2.64, 2.65]}, "by_charge": {"+2": {"no_atom_moved_in_this_functional": true, "nearest_atoms_Å": {"Se": [2.38, 2.38, 2.39, 2.4]}, "guest_off_its_site_Å": 0.03, "largest_move_of_a_host_atom_Å": 0.29, "the_cell's_moment_μB": 1, "moment_on_the_guest_μB": 0.59, "highest_filled_orbital": {"eV": -0.06, "percent_on_the_guest": 41}, "lowest_empty_orbital": {"eV": 0.35, "percent_on_the_guest": 44}}, "+1": {"nearest_atoms_Å": {"Se": [2.43, 2.44, 2.46, 2.47]}, "guest_off_its_site_Å": 0.03, "largest_move_of_a_host_atom_Å": 0.25, "the_cell's_moment_μB": 2, "moment_on_the_guest_μB": 1.23, "highest_filled_orbital": {"eV": 0.13, "percent_on_the_guest": 35}, "lowest_empty_orbital": {"eV": 0.45, "percent_on_the_guest": 45}}, "0": {"nearest_atoms_Å": {"Se": [2.5, 2.51, 2.51, 2.51]}, "guest_off_its_site_Å": 0.02, "largest_move_of_a_host_atom_Å": 0.15, "the_cell's_moment_μB": 3, "moment_on_the_guest_μB": 1.88, "highest_filled_orbital": {"eV": 0.27, "percent_on_the_guest": 36}, "lowest_empty_orbital": {"eV": 1.41, "percent_on_the_guest": 68}}}}, "HSE06": {"moments_and_shares": "Hirshfeld's and Voronoi's, in our DFT code", "nearest_atoms_of_the_replaced_atom_Å": {"Se": [2.64, 2.64, 2.64, 2.65]}, "by_charge": {"+1": {"no_atom_moved_in_this_functional": true, "nearest_atoms_Å": {"Se": [2.43, 2.44, 2.46, 2.47]}, "guest_off_its_site_Å": 0.03, "largest_move_of_a_host_atom_Å": 0.25, "the_cell's_moment_μB": 2, "moment_on_the_guest_μB": 1.3, "highest_filled_orbital": {"eV": -0.03, "percent_on_the_guest": 16}, "lowest_empty_orbital": {"eV": 0.85, "percent_on_the_guest": 35}}, "0": {"nearest_atoms_Å": {"Se": [2.52, 2.52, 2.52, 2.53]}, "guest_off_its_site_Å": 0.02, "largest_move_of_a_host_atom_Å": 0.13, "the_cell's_moment_μB": 3, "moment_on_the_guest_μB": 2.02, "highest_filled_orbital": {"eV": 0.08, "percent_on_the_guest": 17}, "lowest_empty_orbital": {"eV": 2.1, "percent_on_the_guest": 50}}}}, "DD-RSH-CAM": {"moments_and_shares": "Hirshfeld's and Voronoi's, in our DFT code", "nearest_atoms_of_the_replaced_atom_Å": {"Se": [2.64, 2.64, 2.64, 2.65]}, "by_charge": {"+1": {"nearest_atoms_Å": {"Se": [2.44, 2.45, 2.47, 2.48]}, "guest_off_its_site_Å": 0.02, "largest_move_of_a_host_atom_Å": 0.24, "the_cell's_moment_μB": 2, "moment_on_the_guest_μB": 1.65, "highest_filled_orbital": {"eV": -0.13, "percent_on_the_guest": 8}, "lowest_empty_orbital": {"eV": 0.97, "percent_on_the_guest": 26}}, "0": {"nearest_atoms_Å": {"Se": [2.54, 2.54, 2.54, 2.55]}, "guest_off_its_site_Å": 0.02, "largest_move_of_a_host_atom_Å": 0.11, "the_cell's_moment_μB": 3, "moment_on_the_guest_μB": 2.21, "highest_filled_orbital": {"eV": -0.05, "percent_on_the_guest": 8}, "lowest_empty_orbital": {"eV": 2.85, "percent_on_the_guest": 43}}}}}, "structure": {"host": {"relaxed_in": "r²SCAN+rVV10", "relaxed_by": "our DFT code", "cell": {"a": 4.316, "c": 7.043}, "sites": [["Cd", "2b", "1/3", "2/3", 0], ["Se", "2b", "1/3", "2/3", 0.3757]], "starting_structure": "a measured one from the Crystallography Open Database"}, "defect_in_r²SCAN+rVV10": {"supercell_vectors_Å": [[8.633, 0.0, -7.043], [-4.316, 7.476, -7.043], [4.316, 7.476, 7.043]], "the_16_nearest_atoms_from_the_guest_by_charge_Å": {"+2": [["Se", -0.05, 0.05, 2.38], ["Se", -1.94, -1.14, -0.78], ["Se", -0.06, 2.28, -0.71], ["Se", 1.91, -1.23, -0.78], ["Cd", -0.03, 2.43, -3.46], ["Cd", 4.26, 0.0, 0.0], ["Cd", 2.14, -1.26, 3.48], ["Cd", 2.1, -1.28, -3.51], ["Cd", 2.15, 3.71, 0.08], ["Cd", -4.3, 0.01, 0.06], ["Cd", -2.14, -1.23, -3.54], ["Cd", -0.05, 2.53, 3.51], ["Cd", -2.2, -1.27, 3.51], ["Cd", -2.14, -3.77, -0.01], ["Cd", 2.12, -3.82, 0.06], ["Cd", -2.26, 3.75, 0.01]], "+1": [["Se", -1.96, -1.09, -0.93], ["Se", -0.08, 2.31, -0.79], ["Se", 1.98, -1.22, -0.79], ["Se", 0.1, 0.07, 2.46], ["Cd", -2.09, -1.19, 3.47], ["Cd", -2.09, -3.67, -0.06], ["Cd", 2.13, 3.68, 0.02], ["Cd", -4.26, 0.03, 0.01], ["Cd", 0.01, 2.46, -3.49], ["Cd", 2.15, -1.24, -3.48], ["Cd", 4.28, 0.0, -0.02], ["Cd", 2.21, -1.23, 3.49], ["Cd", 0.01, 2.53, 3.5], ["Cd", -2.11, -1.19, -3.62], ["Cd", 2.16, -3.78, 0.03], ["Cd", -2.22, 3.75, -0.01]], "0": [["Se", 2.05, -1.17, -0.82], ["Se", 0.02, 2.36, -0.83], ["Se", -2.05, -1.18, -0.83], ["Se", 0.02, 0.01, 2.51], ["Cd", -2.11, -1.22, -3.49], ["Cd", -2.11, -1.22, 3.5], ["Cd", 2.16, -1.23, -3.48], ["Cd", -4.28, 0.0, 0.01], ["Cd", 2.15, -3.7, 0.01], ["Cd", -2.13, 3.71, -0.03], ["Cd", -2.14, -3.71, -0.03], ["Cd", 0.02, 2.48, 3.49], ["Cd", 0.03, 2.49, -3.49], ["Cd", 2.16, -1.22, 3.49], ["Cd", 2.15, 3.71, 0.01], ["Cd", 4.3, 0.0, -0.02]]}}}, "notes": {"on all the methods": ["Charges from +3 to −3 were calculated, in a supercell of 48 atoms whose images lie 11.1 Å apart. There, at one mean-value k-point, away from Γ, VASP relaxed 56 defect structures with PBEsol, and then, with r²SCAN+rVV10, the best at each charge that the defect held. A relaxation stops, often at its first step in the second functional, once it is predicted to gain under 4 meV more in the first or 8 meV in the second (16 after its first step), and that gain is counted. One that runs out of steps may have up to 50 meV left. The size correction (after Kumagai and Oba) uses a static permittivity of 9.4 to 10.0 by axis. Of the structures in PBEsol, 20 began from random distortions, at charges of +3, +2, +1, 0 and −1. Where PBEsol left other forms near the best there, the lowest few were relaxed in r²SCAN+rVV10 too. Last, one in PBEsol began from the best structure of a nearby charge. That stage found no clearly lower state that is counted.", "Only the nearest neighbours are listed, so longer bonds may be left out.", "Every value leaves out spin–orbit coupling, which in r²SCAN+rVV10 narrows the host's gap by 0.12 eV (11%).", "The host was relaxed with its symmetry kept. On a coarser k-mesh that both codes took, VASP's gap with the supercell's PAW files differs from our DFT code's in HSE06 by −0.005 eV (−0.3%), and in DD-RSH-CAM by +0.011 eV (+0.5%).", "DD-RSH-CAM's share of exact exchange comes from the electronic permittivity in r²SCAN, and wasn't made self-consistent. Fitted to the screening in the random-phase approximation on r²SCAN's bands, its inverse range is 1.19 Å⁻¹.", "The search can still miss a lower structure. In 91 settled defects of a random sample, twelve further random starting structures at each charge that they held lowered the least energy at some Fermi level by over 0.1 eV in 11, in r²SCAN's first supercell. The median of those falls was 0.4 eV (17% of the gap), and the largest 1.9 eV. Counting unstable charges too, 27 of 424 states fell by over 0.1 eV. This record's values include no such further random structures.", "To scale any error here, 0.1 eV is 6.3% of this crystal's gap in HSE06. The tests and other runs of ours that the methods' notes cite mostly used earlier builds of the programs."], "on r²SCAN+rVV10": ["Aligned by the mean electrostatic potential, HSE06's valence-band top lies 0.29 eV below r²SCAN+rVV10's, and its conduction-band bottom 0.22 eV above r²SCAN+rVV10's, whose gap is 1.07 eV with the supercell's settings. Unless it is said below, a deep level stays put while those edges move, so its depth changes by that edge's shift.", "With r²SCAN+rVV10, VASP also relaxed the states that are stable or nearly so in a larger supercell, of 96 atoms whose images lie 14.1 Å apart, and corrected them likewise. That changed their energies by +0.08 eV at +2, +0.04 eV at +1, 0.00 eV at 0 and +0.04 eV at −1. In that cell they and the perfect crystal were last relaxed with four k-points in place of one, which by itself changed their energies by up to 0.05 eV. The results include those changes, while the structures and the relaxation that follows a capture are the first cell's. Any other charge takes the change of the nearest one that was repeated. Counting from the valence-band top, the first cell alone gave (+2/+1) at 0.10 eV; (+1/0) at 0.49 eV.", "No negative state was found to be stable in the gap (though the crossing (0/−1) lies only 0.25 eV inside the conduction band).", "At a charge of +1, with two unpaired electrons and 74% of the atoms' spin on one Rh, it has 4 Se at 2.43 to 2.47 Å, where Cd had 4 Se at 2.64 Å. At a charge of 0, with three unpaired electrons and 76% of the atoms' spin on one Rh, it has 4 Se at 2.51 Å, where Cd had 4 Se at 2.64 Å. At a charge of +2, with one unpaired electron and 70% of the atoms' spin on one Rh, it has 4 Se at 2.39 Å, where Cd had 4 Se at 2.64 Å.", "At a charge of +1 the defect can capture an electron from the conduction-band bottom, which frees 1.14 eV. The atoms then move, by 3.6 amu^½ Å in mass-weighted distance, and give 0.26 eV to phonons, so the emission peaks at 0.88 eV. Of that relaxation, 0.08 eV is the correction for the cell's size, mostly for the ions' polarisation beyond it. The motion and its forces are only those within the cell. By the forces that set off that motion, the phonons' mean energy is 21 meV, and so the Huang–Rhys factor is 12. That makes the band 0.17 eV wide at half its height in the cold, and 0.28 eV at 300 K. The two states' parabolas cross 0.75 eV up, which is the classical barrier to capture without light. Any error in HSE06's gap passes into these energies. Stiff modes rule the phonons' mean energy, so the Huang–Rhys factor is a lower bound. This isn't the light of a transition within Rh's own d or f shells, which wasn't calculated. In our tests of an earlier version of this method in GaN, emission peaks were 0.15 to 0.9 eV too low, or 4 to 26% of its gap.", "Where Rh has a partly filled d or f shell, its levels are less sure, since r²SCAN misplaces such a shell. That near the valence-band top, and at so high a charge, (+2/+1) may not lie in the gap at all, given the error of the correction for the cell's size.", "These numbers aren't settled, and are only for information. With the Fermi level at the valence-band top, the formation energy came out at 9.52 eV at a charge of −3.", "With the Fermi level at the valence-band top, the formation energy is 6.58 eV at a charge of −2. By these runs that charge is never stable, and in a larger cell the defect may not keep it.", "At a charge of +3, where it isn't stable, the last carriers may be the band's own, which only so small a cell holds near the defect. The level (+2/+1) lies inside r²SCAN's own valence band, and would leave the gap if it moved with that edge to HSE06's.", "The chemical potentials rest on energies at 0 K in r²SCAN+rVV10, by our DFT code, of the elements, the host and any competing phases, each relaxed within its symmetry and searched for lower magnetic states in small cells. Those phases were picked from lists of known and predicted crystals by earlier calculations and learned potentials' estimates, so one may have been missed. Unmeasured cells that seem to be only the host with a little of the guest weren't counted."], "on HSE06": ["Our DFT code then relaxed the perfect cell and eight of the defect's structures in HSE06, on the same lattice but without dispersion forces. The perfect cell's atoms hardly moved. The valence-band top and the gap of 1.58 eV are HSE06's by our DFT code for the crystal's own cell, whose atoms were relaxed likewise, but on a k-mesh and with its symmetry kept. That hardly changed the gap.", "At each structure's end our DFT code searched for a lower electronic state, with the net spin free. The atoms were held in that search, so it can miss a state that is lower only once they have moved. For the states that count it found none more than 0.03 eV lower.", "With r²SCAN+rVV10, VASP also relaxed the states that are stable or nearly so in a larger supercell, of 96 atoms whose images lie 14.1 Å apart, and corrected them likewise. That changed their energies by +0.08 eV at +2, +0.04 eV at +1, 0.00 eV at 0 and +0.04 eV at −1. In that cell they and the perfect crystal were last relaxed with four k-points in place of one, which by itself changed their energies by up to 0.05 eV. HSE06 wasn't run in that cell, and its energies at those charges are given the same changes. Any other charge takes the change of the nearest one that was repeated.", "No negative state was found to be stable in the gap (though the crossing (0/−1) lies only 0.26 eV inside the conduction band).", "Counting from the valence-band top, the study from r²SCAN+rVV10's energies, in the same gap, has (+2/+1) at 0.06 eV; (+1/0) at 0.44 eV.", "At a charge of +1, with two unpaired electrons and 64% of the atoms' spin on one Rh, it has 4 Se at 2.43 to 2.47 Å, where Cd had 4 Se at 2.64 Å. At a charge of 0, with three unpaired electrons and 67% of the atoms' spin on one Rh, it has 4 Se at 2.52 Å, where Cd had 4 Se at 2.64 Å.", "The defect's own relaxation in HSE06 gained 0.05 eV at +3, 0.03 eV at +2, 0.00 eV at +1, 0.00 eV at 0, 0.03 eV at −1, 0.04 eV at −2 and 0.43 eV at −3.", "Of that relaxation, 0.08 eV is the correction for the cell's size, mostly for the ions' polarisation beyond it. The motion and its forces are only those within the cell. By the forces that set off that motion, the phonons' mean energy is 21 meV, and so the Huang–Rhys factor is 14. That makes the band 0.19 eV wide at half its height in the cold, and 0.30 eV at 300 K. The two states' parabolas cross 0.93 eV up, which is the classical barrier to capture without light. Any error in HSE06's gap passes into these energies. Stiff modes rule the phonons' mean energy, so the Huang–Rhys factor is a lower bound. This isn't the light of a transition within Rh's own d or f shells, which wasn't calculated. This hybrid's light, as it's calculated here, wasn't checked against measurement.", "Where Rh has a partly filled d or f shell, its levels are less sure, since its starting structures and spins come from semilocal functionals, and a hybrid too can misplace such a shell."], "on DD-RSH-CAM": ["Our DFT code then relaxed the perfect cell and eight of the defect's structures in DD-RSH-CAM, on the same lattice but without dispersion forces. The perfect cell's atoms hardly moved. The valence-band top and the gap of 2.10 eV are DD-RSH-CAM's by our DFT code for the crystal's own cell, whose atoms were relaxed likewise, but on a k-mesh and with its symmetry kept. That hardly changed the gap. DD-RSH-CAM's share of exact exchange falls from 100% at short range to 16% at long range, which is the inverse of the crystal's electronic permittivity, and is half way between at 0.4 Å.", "At each structure's end our DFT code searched for a lower electronic state, with the net spin free. The atoms were held in that search, so it can miss a state that is lower only once they have moved. For the states that count it found none more than 0.03 eV lower.", "With r²SCAN+rVV10, VASP also relaxed the states that are stable or nearly so in a larger supercell, of 96 atoms whose images lie 14.1 Å apart, and corrected them likewise. That changed their energies by +0.08 eV at +2, +0.04 eV at +1, 0.00 eV at 0 and +0.04 eV at −1. In that cell they and the perfect crystal were last relaxed with four k-points in place of one, which by itself changed their energies by up to 0.05 eV. DD-RSH-CAM wasn't run in that cell, and its energies at those charges are given the same changes. Any other charge takes the change of the nearest one that was repeated.", "As the Fermi level rises through the gap, the defect's charge goes from +1 to 0. (+1/0) lies 0.13 eV above the valence-band top and 1.97 eV below the conduction-band bottom. No negative state was found to be stable in the gap (though the crossing (0/−1) lies only 0.07 eV inside the conduction band).", "Counting from the valence-band top, the study from r²SCAN+rVV10's energies, in HSE06's gap of 1.6 eV, has (+2/+1) at 0.06 eV; (+1/0) at 0.44 eV. That puts (+2/+1) 1.52 eV and (+1/0) 1.14 eV below HSE06's conduction-band bottom.", "At a charge of +1, with two unpaired electrons and 77% of the atoms' spin on one Rh, it has 4 Se at 2.44 to 2.48 Å, where Cd had 4 Se at 2.64 Å. At a charge of 0, with three unpaired electrons and 74% of the atoms' spin on one Rh, it has 4 Se at 2.55 Å, where Cd had 4 Se at 2.64 Å.", "In DD-RSH-CAM some of the charge is in a band at a charge of −2, so that state is left out.", "The defect's own relaxation in DD-RSH-CAM gained 0.09 eV at +3, 0.03 eV at +2, 0.01 eV at +1, 0.02 eV at 0, 0.07 eV at −1 and 0.44 eV at −3.", "Where Rh has a partly filled d or f shell, its levels are less sure, since its starting structures and spins come from semilocal functionals, and a hybrid too can misplace such a shell."]}, "run_times": ["HSE06 single point, with a search for lower states, in our DFT code, 2 runs (48 atoms): 310 to 828 s each on 8 vCPUs (AMD EPYC, Intel Xeon).", "HSE06 relaxation, with a search for lower states, in our DFT code, 10 runs (48 atoms): 175 to 2,249 s each on 8 vCPUs (AMD EPYC, Intel Xeon).", "HSE06 band edges of the host in our DFT code (4 atoms): 23 s on 16 vCPUs (Intel Xeon).", "HSE06 relaxation of the host's own cell in our DFT code (4 atoms): 55 s on 8 vCPUs (Intel Xeon).", "DD-RSH-CAM single point, with a search for lower states, in our DFT code (48 atoms): 1,063 s on 8 vCPUs (Intel Xeon).", "DD-RSH-CAM relaxation, with a search for lower states, in our DFT code, 10 runs (48 atoms): 172 to 2,671 s each on 8 vCPUs (AMD EPYC, Intel Xeon).", "DD-RSH-CAM band edges of the host in our DFT code (4 atoms): 14 s on 16 vCPUs (AMD EPYC).", "DD-RSH-CAM relaxation of the host's own cell in our DFT code (4 atoms): 51 s on 8 vCPUs (Intel Xeon).", "HSE06 single point of a reference in our DFT code, 2 runs (1 to 2 atoms): 16 to 22 s each on 8 vCPUs (AMD EPYC).", "r²SCAN+rVV10 single point, with a search for lower states, in our DFT code, 4 runs (48 atoms): 43 to 286 s each on 8 vCPUs (AMD EPYC, Intel Xeon).", "r²SCAN+rVV10 single point of a reference in our DFT code, 2 runs (1 to 2 atoms): 3 to 4 s each on 8 vCPUs (AMD EPYC)."]}